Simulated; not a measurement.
{"material": "amorphous Sr₀.₆Si₀.₄O₁.₄ on 4H-SiC", "family": "amorphous insulators on GaN and silicon carbide", "design": {"channel": "4H-SiC", "host": "Sr", "guest": "Si", "share": 0.4, "nitrogen": 0}, "what": "one periodic stack of amorphous Sr₀.₆Si₀.₄O₁.₄ and 4H-SiC(0001), with two interfaces", "formula": "Sr25C120H24O71Si137", "method": "Quenched from the melt with the learned potential PET-MAD, and partly relaxed in r²SCAN with the channel's inner planes held. The barriers use this stack's line-up, HSE06 edges for the channel, and dielectric-dependent PBE0 edges for the vibrating glass. The channel is two mirrored halves, whose backs are capped with hydrogen and face each other across a gap.", "check_against_measurements": {"summary": "Barriers for holes were compared with 18 photoemission values from three groups, mostly of simple oxides on GaN. A change of insulator within one group's values was 0.63 eV off, against 1.03 eV for predicting no change, but among the metal oxides alone it was hardly better than predicting no change. Barriers for electrons failed the same check (1.6 eV off, no better than no change), and oxynitrides, the interface's own dipole and the other properties are unchecked.", "properties": {"barrier for holes": {"bar": "missed, with an error in a change of 0.63 eV, where 0.5 was allowed and predicting no change gives 1.03", "least_change_taken_as_resolved": "0.65 eV"}}, "failed": {"barrier for electrons": "an error in a change of 1.63 eV, against a bar of 0.50 and 1.60 for predicting no change"}}, "known_limit": "Against 12 measured cases on GaN and SiC, ten of this method's conduction edges were within about 0.8 eV, as often high as low. MgO's was about 3 eV too low, and that of an oxide of Al and Ti 1.5 eV too high. So a change in the barrier for electrons between insulators was no better than predicting none.", "caveats": ["By our own rule, a cell is partly crystallised if its cations' strongest Bragg peak is over half a perfect crystal's. Glassy ones have 0.15 to 0.4 of it, and some lie between.", "The hybrid's gaps of these glasses can miss those of real films by about 2 eV either way. Silica's is 9.9 eV against a measured 8.9 (Afanas'ev and Stesmans, 2000), and MgO's barriers on GaN are 2.3 eV for holes and 0.1 for electrons, against a measured 1.2 and 2.8 (Supardan and colleagues, 2019)."], "quench_ps": 13.8, "partly_crystallised": false, "strongest_bragg_peak_of_the_cations": 0.212, "barriers_ev": {"electrons": 1.704, "holes": 1.515}, "r2scan_gap_at_one_k_point_ev": 1.785, "largest_force_left_ev_angstrom": 0.091, "structure_from_learned_potential": {"lattice_angstrom": [[9.228, 5.328, 0.0], [-9.228, 5.328, 0.0], [0.0, 0.0, 48.27]], "sites_fractional": [["Si", 0.999, 0.5005, 0.5678], ["Si", 0.1677, 0.8353, 0.5697], ["Si", 0.9996, 0.0002, 0.5707], ["Si", 0.1695, 0.3381, 0.5692], ["Si", 0.3379, 0.6719, 0.5675], ["Si", 0.337, 0.1661, 0.568], ["Si", 0.497, 0.501, 0.5689], ["Si", 0.6684, 0.8355, 0.5656], ["Si", 0.5018, 0.9996, 0.5661], ["Si", 0.6672, 0.3326, 0.5653], ["Si", 0.8317, 0.6635, 0.567], ["Si", 0.8344, 0.1659, 0.5699], ["C", 0.1679, 0.6682, 0.5562], ["C", 0.3333, 0.9989, 0.5549], ["C", 0.1688, 0.1687, 0.5567], ["C", 0.3342, 0.503, 0.555], ["C", 0.5012, 0.8344, 0.553], ["C", 0.4999, 0.3357, 0.5551], ["C", 0.6656, 0.6651, 0.5552], ["C", 0.8358, 0.0015, 0.5549], ["C", 0.6675, 0.1661, 0.5544], ["C", 0.8343, 0.5001, 0.5533], ["C", 0.0002, 0.8325, 0.5561], ["C", 0.0017, 0.3345, 0.556], ["Si", 0.1667, 0.667, 0.5161], ["Si", 0.3327, 0.9995, 0.5156], ["Si", 0.1666, 0.167, 0.5166], ["Si", 0.3334, 0.5004, 0.5157], ["Si", 0.5001, 0.8335, 0.5147], ["Si", 0.4994, 0.3339, 0.5156], ["Si", 0.6663, 0.666, 0.5156], ["Si", 0.8343, 0.0008, 0.5159], ["Si", 0.6671, 0.1662, 0.5154], ["Si", 0.8339, 0.5002, 0.5149], ["Si", 0.0002, 0.8334, 0.5163], ["Si", 0.0003, 0.3333, 0.5163], ["C", 0.1667, 0.5, 0.5026], ["C", 0.3333, 0.8333, 0.5026], ["C", 0.1667, 1.0, 0.5026], ["C", 0.3333, 0.3333, 0.5026], ["C", 0.5, 0.6667, 0.5026], ["C", 0.5, 0.1667, 0.5026], ["C", 0.6667, 0.5, 0.5026], ["C", 0.8333, 0.8333, 0.5026], ["C", 0.6667, 1.0, 0.5026], ["C", 0.8333, 0.3333, 0.5026], ["C", 0.0, 0.6667, 0.5026], ["C", 0.0, 0.1667, 0.5026], ["Si", 0.1667, 0.5, 0.4634], ["Si", 0.3333, 0.8333, 0.4634], ["Si", 0.1667, 1.0, 0.4634], ["Si", 0.3333, 0.3333, 0.4634], ["Si", 0.5, 0.6667, 0.4634], ["Si", 0.5, 0.1667, 0.4634], ["Si", 0.6667, 0.5, 0.4634], ["Si", 0.8333, 0.8333, 0.4634], ["Si", 0.6667, 1.0, 0.4634], ["Si", 0.8333, 0.3333, 0.4634], ["Si", 0.0, 0.6667, 0.4634], ["Si", 0.0, 0.1667, 0.4634], ["C", 0.1667, 0.6667, 0.4503], ["C", 0.3333, 0.0, 0.4503], ["C", 0.1667, 0.1667, 0.4503], ["C", 0.3333, 0.5, 0.4503], ["C", 0.5, 0.8333, 0.4503], ["C", 0.5, 0.3333, 0.4503], ["C", 0.6667, 0.6667, 0.4503], ["C", 0.8333, 0.0, 0.4503], ["C", 0.6667, 0.1667, 0.4503], ["C", 0.8333, 0.5, 0.4503], ["C", 0.0, 0.8333, 0.4503], ["C", 0.0, 0.3333, 0.4503], ["Si", 0.1667, 0.6667, 0.4112], ["Si", 0.3333, 0.0, 0.4112], ["Si", 0.1667, 0.1667, 0.4112], ["Si", 0.3333, 0.5, 0.4112], ["Si", 0.5, 0.8333, 0.4112], ["Si", 0.5, 0.3333, 0.4112], ["Si", 0.6667, 0.6667, 0.4112], ["Si", 0.8333, 0.0, 0.4112], ["Si", 0.6667, 0.1667, 0.4112], ["Si", 0.8333, 0.5, 0.4112], ["Si", 0.0, 0.8333, 0.4112], ["Si", 0.0, 0.3333, 0.4112], ["C", 1.0, 0.5, 0.3983], ["C", 0.1667, 0.8333, 0.3983], ["C", 0.0, 0.0, 0.3983], ["C", 0.1667, 0.3333, 0.3983], ["C", 0.3333, 0.6667, 0.3983], ["C", 0.3333, 0.1667, 0.3983], ["C", 0.5, 0.5, 0.3983], ["C", 0.6667, 0.8333, 0.3983], ["C", 0.5, 1.0, 0.3983], ["C", 0.6667, 0.3333, 0.3983], ["C", 0.8333, 0.6667, 0.3983], ["C", 0.8333, 0.1667, 0.3983], ["Si", 1.0, 0.5, 0.3591], ["Si", 0.1667, 0.8333, 0.3591], ["Si", 0.0, 0.0, 0.3591], ["Si", 0.1667, 0.3333, 0.3591], ["Si", 0.3333, 0.6667, 0.3591], ["Si", 0.3333, 0.1667, 0.3591], ["Si", 0.5, 0.5, 0.3591], ["Si", 0.6667, 0.8333, 0.3591], ["Si", 0.5, 1.0, 0.3591], ["Si", 0.6667, 0.3333, 0.3591], ["Si", 0.8333, 0.6667, 0.3591], ["Si", 0.8333, 0.1667, 0.3591], ["C", 0.1667, 0.6667, 0.346], ["C", 0.3333, 0.0, 0.346], ["C", 0.1667, 0.1667, 0.346], ["C", 0.3333, 0.5, 0.346], ["C", 0.5, 0.8333, 0.346], ["C", 0.5, 0.3333, 0.346], ["C", 0.6667, 0.6667, 0.346], ["C", 0.8333, 0.0, 0.346], ["C", 0.6667, 0.1667, 0.346], ["C", 0.8333, 0.5, 0.346], ["C", 0.0, 0.8333, 0.346], ["C", 0.0, 0.3333, 0.346], ["H", 0.1667, 0.6667, 0.3238], ["H", 0.3333, 0.0, 0.3238], ["H", 0.1667, 0.1667, 0.3238], ["H", 0.3333, 0.5, 0.3238], ["H", 0.5, 0.8333, 0.3238], ["H", 0.5, 0.3333, 0.3238], ["H", 0.6667, 0.6667, 0.3238], ["H", 0.8333, 0.0, 0.3238], ["H", 0.6667, 0.1667, 0.3238], ["H", 0.8333, 0.5, 0.3238], ["H", 0.0, 0.8333, 0.3238], ["H", 0.0, 0.3333, 0.3238], ["Si", 0.0015, 0.5036, 0.9975], ["Si", 0.1671, 0.8369, 0.0017], ["Si", 0.9975, 0.0006, 0.001], ["Si", 0.1666, 0.3387, 0.0002], ["Si", 0.3334, 0.6694, 0.0013], ["Si", 0.3315, 0.1678, 0.0005], ["Si", 0.4977, 0.5029, 0.0008], ["Si", 0.6692, 0.8355, 0.0018], ["Si", 0.4956, 0.0039, 0.0009], ["Si", 0.6663, 0.3359, 0.9972], ["Si", 0.8332, 0.6692, 0.0012], ["Si", 0.8312, 0.1648, 0.998], ["C", 0.1669, 0.6694, 0.0128], ["C", 0.3318, 0.0032, 0.0146], ["C", 0.1652, 0.1695, 0.0121], ["C", 0.3322, 0.5025, 0.0142], ["C", 0.5011, 0.8375, 0.0124], ["C", 0.4995, 0.3353, 0.0118], ["C", 0.6654, 0.6668, 0.0137], ["C", 0.8332, 0.0017, 0.0139], ["C", 0.6655, 0.1691, 0.0116], ["C", 0.8329, 0.5011, 0.0116], ["C", 0.0001, 0.8351, 0.0138], ["C", 0.9981, 0.3346, 0.0117], ["Si", 0.1662, 0.6665, 0.0522], ["Si", 0.3333, 0.0008, 0.053], ["Si", 0.1662, 0.1673, 0.0521], ["Si", 0.3328, 0.5002, 0.0528], ["Si", 0.5003, 0.8343, 0.0524], ["Si", 0.5004, 0.3336, 0.0518], ["Si", 0.6664, 0.6664, 0.0527], ["Si", 0.8335, 0.0008, 0.0526], ["Si", 0.6668, 0.1677, 0.0515], ["Si", 0.8331, 0.4996, 0.0515], ["Si", 0.9999, 0.8334, 0.0527], ["Si", 0.9994, 0.3336, 0.0515], ["C", 0.1667, 0.5, 0.0651], ["C", 0.3333, 0.8333, 0.0651], ["C", 0.1667, 1.0, 0.0651], ["C", 0.3333, 0.3333, 0.0651], ["C", 0.5, 0.6667, 0.0651], ["C", 0.5, 0.1667, 0.0651], ["C", 0.6667, 0.5, 0.0651], ["C", 0.8333, 0.8333, 0.0651], ["C", 0.6667, 1.0, 0.0651], ["C", 0.8333, 0.3333, 0.0651], ["C", 0.0, 0.6667, 0.0651], ["C", 0.0, 0.1667, 0.0651], ["Si", 0.1667, 0.5, 0.1043], ["Si", 0.3333, 0.8333, 0.1043], ["Si", 0.1667, 1.0, 0.1043], ["Si", 0.3333, 0.3333, 0.1043], ["Si", 0.5, 0.6667, 0.1043], ["Si", 0.5, 0.1667, 0.1043], ["Si", 0.6667, 0.5, 0.1043], ["Si", 0.8333, 0.8333, 0.1043], ["Si", 0.6667, 1.0, 0.1043], ["Si", 0.8333, 0.3333, 0.1043], ["Si", 0.0, 0.6667, 0.1043], ["Si", 0.0, 0.1667, 0.1043], ["C", 0.1667, 0.6667, 0.1174], ["C", 0.3333, 0.0, 0.1174], ["C", 0.1667, 0.1667, 0.1174], ["C", 0.3333, 0.5, 0.1174], ["C", 0.5, 0.8333, 0.1174], ["C", 0.5, 0.3333, 0.1174], ["C", 0.6667, 0.6667, 0.1174], ["C", 0.8333, 0.0, 0.1174], ["C", 0.6667, 0.1667, 0.1174], ["C", 0.8333, 0.5, 0.1174], ["C", 0.0, 0.8333, 0.1174], ["C", 0.0, 0.3333, 0.1174], ["Si", 0.1667, 0.6667, 0.1565], ["Si", 0.3333, 0.0, 0.1565], ["Si", 0.1667, 0.1667, 0.1565], ["Si", 0.3333, 0.5, 0.1565], ["Si", 0.5, 0.8333, 0.1565], ["Si", 0.5, 0.3333, 0.1565], ["Si", 0.6667, 0.6667, 0.1565], ["Si", 0.8333, 0.0, 0.1565], ["Si", 0.6667, 0.1667, 0.1565], ["Si", 0.8333, 0.5, 0.1565], ["Si", 0.0, 0.8333, 0.1565], ["Si", 0.0, 0.3333, 0.1565], ["C", 1.0, 0.5, 0.1694], ["C", 0.1667, 0.8333, 0.1694], ["C", 0.0, 0.0, 0.1694], ["C", 0.1667, 0.3333, 0.1694], ["C", 0.3333, 0.6667, 0.1694], ["C", 0.3333, 0.1667, 0.1694], ["C", 0.5, 0.5, 0.1694], ["C", 0.6667, 0.8333, 0.1694], ["C", 0.5, 1.0, 0.1694], ["C", 0.6667, 0.3333, 0.1694], ["C", 0.8333, 0.6667, 0.1694], ["C", 0.8333, 0.1667, 0.1694], ["Si", 1.0, 0.5, 0.2086], ["Si", 0.1667, 0.8333, 0.2086], ["Si", 0.0, 0.0, 0.2086], ["Si", 0.1667, 0.3333, 0.2086], ["Si", 0.3333, 0.6667, 0.2086], ["Si", 0.3333, 0.1667, 0.2086], ["Si", 0.5, 0.5, 0.2086], ["Si", 0.6667, 0.8333, 0.2086], ["Si", 0.5, 1.0, 0.2086], ["Si", 0.6667, 0.3333, 0.2086], ["Si", 0.8333, 0.6667, 0.2086], ["Si", 0.8333, 0.1667, 0.2086], ["C", 0.1667, 0.6667, 0.2217], ["C", 0.3333, 0.0, 0.2217], ["C", 0.1667, 0.1667, 0.2217], ["C", 0.3333, 0.5, 0.2217], ["C", 0.5, 0.8333, 0.2217], ["C", 0.5, 0.3333, 0.2217], ["C", 0.6667, 0.6667, 0.2217], ["C", 0.8333, 0.0, 0.2217], ["C", 0.6667, 0.1667, 0.2217], ["C", 0.8333, 0.5, 0.2217], ["C", 0.0, 0.8333, 0.2217], ["C", 0.0, 0.3333, 0.2217], ["H", 0.1667, 0.6667, 0.2439], ["H", 0.3333, 0.0, 0.2439], ["H", 0.1667, 0.1667, 0.2439], ["H", 0.3333, 0.5, 0.2439], ["H", 0.5, 0.8333, 0.2439], ["H", 0.5, 0.3333, 0.2439], ["H", 0.6667, 0.6667, 0.2439], ["H", 0.8333, 0.0, 0.2439], ["H", 0.6667, 0.1667, 0.2439], ["H", 0.8333, 0.5, 0.2439], ["H", 0.0, 0.8333, 0.2439], ["H", 0.0, 0.3333, 0.2439], ["O", 0.0124, 0.5153, 0.9646], ["Si", 0.4794, 0.4302, 0.8466], ["Sr", 0.9945, 0.1565, 0.7525], ["O", 0.1928, 0.3643, 0.9657], ["Sr", 0.7006, 0.6058, 0.7785], ["O", 0.6418, 0.5157, 0.86], ["Si", 0.8353, 0.84, 0.9539], ["O", 0.2494, 0.8059, 0.6571], ["O", 0.9955, 0.9927, 0.6035], ["O", 0.2414, 0.7317, 0.7959], ["O", 0.1262, 0.5207, 0.8351], ["O", 0.3626, 0.1617, 0.6014], ["O", 0.3385, 0.514, 0.9213], ["Si", 0.5115, 0.8398, 0.6138], ["Sr", 0.256, 0.9347, 0.6998], ["O", 0.5241, 0.866, 0.8072], ["O", 0.6818, 0.3445, 0.5992], ["O", 0.4241, 0.024, 0.7901], ["Si", 0.3381, 0.5152, 0.9539], ["O", 0.7797, 0.9466, 0.7308], ["O", 0.2635, 0.2687, 0.7572], ["Sr", 0.6914, 0.1498, 0.8123], ["O", 0.0787, 0.6847, 0.8841], ["Si", 0.3208, 0.002, 0.9527], ["O", 0.0079, 0.9942, 0.7019], ["O", 0.4781, 0.4993, 0.6036], ["O", 0.4245, 0.5556, 0.7413], ["O", 0.8095, 0.4638, 0.9166], ["O", 0.3777, 0.336, 0.7057], ["Sr", 0.3457, 0.1989, 0.7968], ["O", 0.1596, 0.375, 0.721], ["O", 0.395, 0.5078, 0.8615], ["Si", 0.3809, 0.8829, 0.8094], ["O", 0.4929, 0.4665, 0.8134], ["O", 0.8757, 0.8963, 0.8485], ["O", 0.8538, 0.7419, 0.7301], ["O", 0.1799, 0.8435, 0.6036], ["Sr", 0.5909, 0.9654, 0.753], ["O", 0.0739, 0.6912, 0.7172], ["Si", 0.3539, 0.167, 0.6345], ["O", 0.8268, 0.8284, 0.9216], ["O", 0.7344, 0.3856, 0.7959], ["Si", 0.8485, 0.3997, 0.7726], ["O", 0.3282, 0.303, 0.6412], ["O", 0.8121, 0.2416, 0.7614], ["O", 0.0938, 0.0471, 0.8127], ["O", 0.3424, 0.6598, 0.967], ["O", 0.6472, 0.8273, 0.5996], ["O", 0.4853, 0.1921, 0.654], ["Sr", 0.9509, 0.3252, 0.9294], ["O", 0.3074, 0.9939, 0.9202], ["Sr", 0.0259, 0.5733, 0.6687], ["Sr", 0.6104, 0.7432, 0.8361], ["Sr", 0.5938, 0.4393, 0.6759], ["O", 0.0215, 0.4812, 0.7837], ["Sr", 0.0891, 0.8575, 0.8502], ["O", 0.3418, 0.9021, 0.8413], ["Sr", 0.2639, 0.2492, 0.9113], ["O", 0.2093, 0.0236, 0.6464], ["O", 0.8247, 0.1479, 0.9651], ["O", 0.6883, 0.8334, 0.9675], ["O", 0.9924, 0.7548, 0.6467], ["O", 0.836, 0.6962, 0.9672], ["Si", 0.8208, 0.4889, 0.6132], ["O", 0.8131, 0.5114, 0.6987], ["O", 0.4024, 0.8489, 0.721], ["O", 0.4619, 0.9965, 0.9668], ["Sr", 0.8141, 0.0578, 0.8742], ["Si", 0.1571, 0.8521, 0.6369], ["Sr", 0.2318, 0.6264, 0.7459], ["Si", 0.8419, 0.8688, 0.7104], ["Sr", 0.1385, 0.3044, 0.8432], ["O", 0.3646, 0.6968, 0.6017], ["O", 0.896, 0.1175, 0.821], ["Si", 0.3173, 0.3883, 0.7322], ["O", 0.8304, 0.1654, 0.6026], ["O", 0.48, 0.511, 0.9668], ["Si", 0.9015, 0.6201, 0.7229], ["O", 0.9796, 0.9809, 0.9669], ["O", 0.9751, 0.507, 0.6019], ["Sr", 0.8253, 0.8352, 0.6355], ["O", 0.8061, 0.855, 0.7962], ["O", 0.1817, 0.858, 0.9674], ["O", 0.8534, 0.5245, 0.7518], ["O", 0.0509, 0.2358, 0.8913], ["Sr", 0.471, 0.7332, 0.6848], ["O", 0.9834, 0.6547, 0.8198], ["O", 0.377, 0.2548, 0.8524], ["Sr", 0.5976, 0.6059, 0.9028], ["Sr", 0.6767, 0.1609, 0.6366], ["Sr", 0.2953, 0.6751, 0.8741], ["Si", 0.3327, 0.4416, 0.6239], ["Sr", 0.155, 0.2304, 0.6797], ["O", 0.5638, 0.8821, 0.6448], ["Sr", 0.6001, 0.9446, 0.9324], ["O", 0.6617, 0.1825, 0.9198], ["O", 0.6609, 0.3384, 0.9637], ["O", 0.8116, 0.6307, 0.6015], ["Sr", 0.0113, 0.6937, 0.9289], ["Sr", 0.8531, 0.4784, 0.8606], ["O", 0.3313, 0.5319, 0.6501], ["Si", 0.6597, 0.33, 0.9285], ["O", 0.5066, 0.9813, 0.6004], ["O", 0.7202, 0.2136, 0.8583], ["O", 0.7308, 0.7801, 0.6851], ["O", 0.1909, 0.3666, 0.6033], ["Si", 0.9192, 0.9764, 0.8177], ["O", 0.5692, 0.8348, 0.8867], ["O", 0.7964, 0.4445, 0.6448], ["Si", 0.0897, 0.5981, 0.8102], ["O", 0.5208, 0.3325, 0.9157], ["O", 0.3227, 0.1451, 0.9663], ["Sr", 0.4913, 0.1247, 0.8776]]}, "structure_after_r2scan": {"lattice_angstrom": [[9.228, 5.328, 0.0], [-9.228, 5.328, 0.0], [0.0, 0.0, 48.27]], "sites_fractional": [["Si", 0.9969, 0.4989, 0.5679], ["Si", 0.1664, 0.8328, 0.5695], ["Si", 0.9959, 0.9964, 0.5711], ["Si", 0.1691, 0.338, 0.5693], ["Si", 0.3367, 0.6701, 0.5674], ["Si", 0.3352, 0.1637, 0.5678], ["Si", 0.4959, 0.4972, 0.5681], ["Si", 0.6663, 0.8332, 0.5656], ["Si", 0.5007, 0.9976, 0.5662], ["Si", 0.6654, 0.3305, 0.565], ["Si", 0.83, 0.6615, 0.5665], ["Si", 0.834, 0.165, 0.57], ["C", 0.1664, 0.666, 0.5562], ["C", 0.3322, 0.9969, 0.5549], ["C", 0.1667, 0.1667, 0.5572], ["C", 0.3336, 0.5018, 0.5547], ["C", 0.5, 0.8328, 0.5529], ["C", 0.4984, 0.3326, 0.5546], ["C", 0.6644, 0.6638, 0.5549], ["C", 0.834, 0.9997, 0.555], ["C", 0.6664, 0.1644, 0.5544], ["C", 0.8328, 0.4983, 0.5531], ["C", 0.9992, 0.8309, 0.5561], ["C", 0.001, 0.3337, 0.5561], ["Si", 0.1664, 0.6664, 0.5162], ["Si", 0.3327, 0.9991, 0.5157], ["Si", 0.1661, 0.1665, 0.5168], ["Si", 0.3332, 0.5003, 0.5157], ["Si", 0.4999, 0.8333, 0.5148], ["Si", 0.4992, 0.3332, 0.5155], ["Si", 0.6661, 0.6658, 0.5155], ["Si", 0.834, 0.0005, 0.5161], ["Si", 0.6668, 0.1657, 0.5155], ["Si", 0.8337, 0.4999, 0.5149], ["Si", 0.0, 0.8331, 0.5164], ["Si", 0.0002, 0.3332, 0.5164], ["C", 0.1667, 0.5, 0.5026], ["C", 0.3333, 0.8333, 0.5026], ["C", 0.1667, 1.0, 0.5026], ["C", 0.3333, 0.3333, 0.5026], ["C", 0.5, 0.6667, 0.5026], ["C", 0.5, 0.1667, 0.5026], ["C", 0.6667, 0.5, 0.5026], ["C", 0.8333, 0.8333, 0.5026], ["C", 0.6667, 1.0, 0.5026], ["C", 0.8333, 0.3333, 0.5026], ["C", 0.0, 0.6667, 0.5026], ["C", 0.0, 0.1667, 0.5026], ["Si", 0.1667, 0.5, 0.4634], ["Si", 0.3333, 0.8333, 0.4634], ["Si", 0.1667, 1.0, 0.4634], ["Si", 0.3333, 0.3333, 0.4634], ["Si", 0.5, 0.6667, 0.4634], ["Si", 0.5, 0.1667, 0.4634], ["Si", 0.6667, 0.5, 0.4634], ["Si", 0.8333, 0.8333, 0.4634], ["Si", 0.6667, 1.0, 0.4634], ["Si", 0.8333, 0.3333, 0.4634], ["Si", 0.0, 0.6667, 0.4634], ["Si", 0.0, 0.1667, 0.4634], ["C", 0.1667, 0.6667, 0.4503], ["C", 0.3333, 0.0, 0.4503], ["C", 0.1667, 0.1667, 0.4503], ["C", 0.3333, 0.5, 0.4503], ["C", 0.5, 0.8333, 0.4503], ["C", 0.5, 0.3333, 0.4503], ["C", 0.6667, 0.6667, 0.4503], ["C", 0.8333, 0.0, 0.4503], ["C", 0.6667, 0.1667, 0.4503], ["C", 0.8333, 0.5, 0.4503], ["C", 0.0, 0.8333, 0.4503], ["C", 0.0, 0.3333, 0.4503], ["Si", 0.1667, 0.6667, 0.4112], ["Si", 0.3333, 0.0, 0.4112], ["Si", 0.1667, 0.1667, 0.4112], ["Si", 0.3333, 0.5, 0.4112], ["Si", 0.5, 0.8333, 0.4112], ["Si", 0.5, 0.3333, 0.4112], ["Si", 0.6667, 0.6667, 0.4112], ["Si", 0.8333, 0.0, 0.4112], ["Si", 0.6667, 0.1667, 0.4112], ["Si", 0.8333, 0.5, 0.4112], ["Si", 0.0, 0.8333, 0.4112], ["Si", 0.0, 0.3333, 0.4112], ["C", 1.0, 0.5, 0.3983], ["C", 0.1667, 0.8333, 0.3983], ["C", 0.0, 0.0, 0.3983], ["C", 0.1667, 0.3333, 0.3983], ["C", 0.3333, 0.6667, 0.3983], ["C", 0.3333, 0.1667, 0.3983], ["C", 0.5, 0.5, 0.3983], ["C", 0.6667, 0.8333, 0.3983], ["C", 0.5, 1.0, 0.3983], ["C", 0.6667, 0.3333, 0.3983], ["C", 0.8333, 0.6667, 0.3983], ["C", 0.8333, 0.1667, 0.3983], ["Si", 1.0, 0.5, 0.3591], ["Si", 0.1667, 0.8333, 0.3591], ["Si", 0.0, 0.0, 0.3591], ["Si", 0.1667, 0.3333, 0.3591], ["Si", 0.3333, 0.6667, 0.3591], ["Si", 0.3333, 0.1667, 0.3591], ["Si", 0.5, 0.5, 0.3591], ["Si", 0.6667, 0.8333, 0.3591], ["Si", 0.5, 1.0, 0.3591], ["Si", 0.6667, 0.3333, 0.3591], ["Si", 0.8333, 0.6667, 0.3591], ["Si", 0.8333, 0.1667, 0.3591], ["C", 0.1667, 0.6667, 0.346], ["C", 0.3333, 0.0, 0.346], ["C", 0.1667, 0.1667, 0.346], ["C", 0.3333, 0.5, 0.346], ["C", 0.5, 0.8333, 0.346], ["C", 0.5, 0.3333, 0.346], ["C", 0.6667, 0.6667, 0.346], ["C", 0.8333, 0.0, 0.346], ["C", 0.6667, 0.1667, 0.346], ["C", 0.8333, 0.5, 0.346], ["C", 0.0, 0.8333, 0.346], ["C", 0.0, 0.3333, 0.346], ["H", 0.1667, 0.6667, 0.3238], ["H", 0.3333, 0.0, 0.3238], ["H", 0.1667, 0.1667, 0.3238], ["H", 0.3333, 0.5, 0.3238], ["H", 0.5, 0.8333, 0.3238], ["H", 0.5, 0.3333, 0.3238], ["H", 0.6667, 0.6667, 0.3238], ["H", 0.8333, 0.0, 0.3238], ["H", 0.6667, 0.1667, 0.3238], ["H", 0.8333, 0.5, 0.3238], ["H", 0.0, 0.8333, 0.3238], ["H", 0.0, 0.3333, 0.3238], ["Si", 0.0015, 0.5012, 0.9972], ["Si", 0.167, 0.8343, 0.0016], ["Si", 0.9983, 0.9992, 0.0008], ["Si", 0.1679, 0.3374, 0.9999], ["Si", 0.3338, 0.6679, 0.0009], ["Si", 0.3322, 0.1652, 0.0007], ["Si", 0.4986, 0.5013, 0.0007], ["Si", 0.6705, 0.8342, 0.0013], ["Si", 0.4967, 0.0016, 0.0007], ["Si", 0.6659, 0.3343, 0.9976], ["Si", 0.8339, 0.6676, 0.0009], ["Si", 0.8322, 0.1637, 0.9976], ["C", 0.1671, 0.6674, 0.0126], ["C", 0.3325, 0.0009, 0.0145], ["C", 0.1661, 0.1682, 0.0119], ["C", 0.333, 0.5014, 0.014], ["C", 0.5021, 0.8357, 0.0121], ["C", 0.4993, 0.3338, 0.012], ["C", 0.6661, 0.6656, 0.0135], ["C", 0.8339, 0.0006, 0.0137], ["C", 0.6661, 0.1677, 0.0115], ["C", 0.8333, 0.4999, 0.0115], ["C", 0.0007, 0.8338, 0.0137], ["C", 0.9992, 0.3332, 0.0115], ["Si", 0.1662, 0.6661, 0.052], ["Si", 0.3334, 0.0003, 0.0529], ["Si", 0.1661, 0.167, 0.052], ["Si", 0.3328, 0.5, 0.0526], ["Si", 0.5006, 0.834, 0.0521], ["Si", 0.5001, 0.3333, 0.0518], ["Si", 0.6665, 0.6661, 0.0525], ["Si", 0.8335, 0.0005, 0.0523], ["Si", 0.6669, 0.1672, 0.0514], ["Si", 0.8333, 0.4995, 0.0514], ["Si", 0.0, 0.8332, 0.0526], ["Si", 0.9996, 0.3332, 0.0512], ["C", 0.1667, 0.5, 0.0651], ["C", 0.3333, 0.8333, 0.0651], ["C", 0.1667, 1.0, 0.0651], ["C", 0.3333, 0.3333, 0.0651], ["C", 0.5, 0.6667, 0.0651], ["C", 0.5, 0.1667, 0.0651], ["C", 0.6667, 0.5, 0.0651], ["C", 0.8333, 0.8333, 0.0651], ["C", 0.6667, 1.0, 0.0651], ["C", 0.8333, 0.3333, 0.0651], ["C", 0.0, 0.6667, 0.0651], ["C", 0.0, 0.1667, 0.0651], ["Si", 0.1667, 0.5, 0.1043], ["Si", 0.3333, 0.8333, 0.1043], ["Si", 0.1667, 1.0, 0.1043], ["Si", 0.3333, 0.3333, 0.1043], ["Si", 0.5, 0.6667, 0.1043], ["Si", 0.5, 0.1667, 0.1043], ["Si", 0.6667, 0.5, 0.1043], ["Si", 0.8333, 0.8333, 0.1043], ["Si", 0.6667, 1.0, 0.1043], ["Si", 0.8333, 0.3333, 0.1043], ["Si", 0.0, 0.6667, 0.1043], ["Si", 0.0, 0.1667, 0.1043], ["C", 0.1667, 0.6667, 0.1174], ["C", 0.3333, 0.0, 0.1174], ["C", 0.1667, 0.1667, 0.1174], ["C", 0.3333, 0.5, 0.1174], ["C", 0.5, 0.8333, 0.1174], ["C", 0.5, 0.3333, 0.1174], ["C", 0.6667, 0.6667, 0.1174], ["C", 0.8333, 0.0, 0.1174], ["C", 0.6667, 0.1667, 0.1174], ["C", 0.8333, 0.5, 0.1174], ["C", 0.0, 0.8333, 0.1174], ["C", 0.0, 0.3333, 0.1174], ["Si", 0.1667, 0.6667, 0.1565], ["Si", 0.3333, 0.0, 0.1565], ["Si", 0.1667, 0.1667, 0.1565], ["Si", 0.3333, 0.5, 0.1565], ["Si", 0.5, 0.8333, 0.1565], ["Si", 0.5, 0.3333, 0.1565], ["Si", 0.6667, 0.6667, 0.1565], ["Si", 0.8333, 0.0, 0.1565], ["Si", 0.6667, 0.1667, 0.1565], ["Si", 0.8333, 0.5, 0.1565], ["Si", 0.0, 0.8333, 0.1565], ["Si", 0.0, 0.3333, 0.1565], ["C", 1.0, 0.5, 0.1694], ["C", 0.1667, 0.8333, 0.1694], ["C", 0.0, 0.0, 0.1694], ["C", 0.1667, 0.3333, 0.1694], ["C", 0.3333, 0.6667, 0.1694], ["C", 0.3333, 0.1667, 0.1694], ["C", 0.5, 0.5, 0.1694], ["C", 0.6667, 0.8333, 0.1694], ["C", 0.5, 1.0, 0.1694], ["C", 0.6667, 0.3333, 0.1694], ["C", 0.8333, 0.6667, 0.1694], ["C", 0.8333, 0.1667, 0.1694], ["Si", 1.0, 0.5, 0.2086], ["Si", 0.1667, 0.8333, 0.2086], ["Si", 0.0, 0.0, 0.2086], ["Si", 0.1667, 0.3333, 0.2086], ["Si", 0.3333, 0.6667, 0.2086], ["Si", 0.3333, 0.1667, 0.2086], ["Si", 0.5, 0.5, 0.2086], ["Si", 0.6667, 0.8333, 0.2086], ["Si", 0.5, 1.0, 0.2086], ["Si", 0.6667, 0.3333, 0.2086], ["Si", 0.8333, 0.6667, 0.2086], ["Si", 0.8333, 0.1667, 0.2086], ["C", 0.1667, 0.6667, 0.2217], ["C", 0.3333, 0.0, 0.2217], ["C", 0.1667, 0.1667, 0.2217], ["C", 0.3333, 0.5, 0.2217], ["C", 0.5, 0.8333, 0.2217], ["C", 0.5, 0.3333, 0.2217], ["C", 0.6667, 0.6667, 0.2217], ["C", 0.8333, 0.0, 0.2217], ["C", 0.6667, 0.1667, 0.2217], ["C", 0.8333, 0.5, 0.2217], ["C", 0.0, 0.8333, 0.2217], ["C", 0.0, 0.3333, 0.2217], ["H", 0.1667, 0.6667, 0.2439], ["H", 0.3333, 0.0, 0.2439], ["H", 0.1667, 0.1667, 0.2439], ["H", 0.3333, 0.5, 0.2439], ["H", 0.5, 0.8333, 0.2439], ["H", 0.5, 0.3333, 0.2439], ["H", 0.6667, 0.6667, 0.2439], ["H", 0.8333, 0.0, 0.2439], ["H", 0.6667, 0.1667, 0.2439], ["H", 0.8333, 0.5, 0.2439], ["H", 0.0, 0.8333, 0.2439], ["H", 0.0, 0.3333, 0.2439], ["O", 0.0113, 0.5098, 0.9642], ["Si", 0.5247, 0.438, 0.8435], ["Sr", 0.9778, 0.0969, 0.7503], ["O", 0.1968, 0.3624, 0.9652], ["Sr", 0.8056, 0.6343, 0.7893], ["O", 0.6762, 0.5068, 0.8607], ["Si", 0.8392, 0.8382, 0.9534], ["O", 0.2414, 0.7915, 0.6572], ["O", 0.9832, 0.9805, 0.6039], ["O", 0.2711, 0.7167, 0.7941], ["O", 0.1481, 0.5087, 0.8347], ["O", 0.3599, 0.1573, 0.601], ["O", 0.3451, 0.5125, 0.9208], ["Si", 0.5097, 0.836, 0.6143], ["Sr", 0.237, 0.9121, 0.7012], ["O", 0.5501, 0.865, 0.8041], ["O", 0.6794, 0.3415, 0.5989], ["O", 0.4334, 0.0143, 0.7904], ["Si", 0.3419, 0.5153, 0.9534], ["O", 0.7455, 0.8912, 0.7284], ["O", 0.2535, 0.2583, 0.7565], ["Sr", 0.7165, 0.1306, 0.8154], ["O", 0.0922, 0.6627, 0.8849], ["Si", 0.3216, 0.995, 0.9528], ["O", 0.9832, 0.936, 0.7031], ["O", 0.4771, 0.4871, 0.6024], ["O", 0.3861, 0.5013, 0.7218], ["O", 0.8036, 0.4598, 0.9174], ["O", 0.3244, 0.2342, 0.7038], ["Sr", 0.3682, 0.2024, 0.7938], ["O", 0.114, 0.2931, 0.715], ["O", 0.4322, 0.5085, 0.8586], ["Si", 0.4013, 0.8722, 0.8082], ["O", 0.5593, 0.4999, 0.8118], ["O", 0.8886, 0.8628, 0.8444], ["O", 0.8318, 0.6913, 0.7321], ["O", 0.1777, 0.8375, 0.6034], ["Sr", 0.5862, 0.9555, 0.7515], ["O", 0.0558, 0.6513, 0.7174], ["Si", 0.3496, 0.1622, 0.6341], ["O", 0.8354, 0.8296, 0.921], ["O", 0.788, 0.3761, 0.8034], ["Si", 0.8723, 0.3763, 0.7757], ["O", 0.3093, 0.2887, 0.6405], ["O", 0.8239, 0.2148, 0.7652], ["O", 0.1389, 0.0586, 0.8208], ["O", 0.343, 0.6578, 0.9665], ["O", 0.6436, 0.8225, 0.5996], ["O", 0.4854, 0.1941, 0.6524], ["Sr", 0.9463, 0.3209, 0.9284], ["O", 0.3054, 0.9905, 0.9204], ["Sr", 0.0139, 0.5553, 0.668], ["Sr", 0.6212, 0.7433, 0.8358], ["Sr", 0.5683, 0.4212, 0.6805], ["O", 0.0507, 0.4707, 0.7824], ["Sr", 0.117, 0.8455, 0.8512], ["O", 0.3626, 0.8788, 0.8408], ["Sr", 0.2544, 0.2274, 0.9211], ["O", 0.208, 0.0137, 0.6459], ["O", 0.8272, 0.1472, 0.9647], ["O", 0.6916, 0.832, 0.9668], ["O", 0.9883, 0.7459, 0.6462], ["O", 0.8381, 0.6941, 0.9667], ["Si", 0.8152, 0.4862, 0.6132], ["O", 0.7917, 0.4602, 0.7009], ["O", 0.3897, 0.8273, 0.7219], ["O", 0.463, 0.9904, 0.9664], ["Sr", 0.8396, 0.0337, 0.8762], ["Si", 0.1534, 0.8411, 0.6367], ["Sr", 0.2304, 0.5928, 0.7418], ["Si", 0.8165, 0.8112, 0.7108], ["Sr", 0.1735, 0.2954, 0.8463], ["O", 0.3631, 0.6956, 0.6015], ["O", 0.926, 0.111, 0.8274], ["Si", 0.2784, 0.3265, 0.725], ["O", 0.8322, 0.1665, 0.6028], ["O", 0.4817, 0.5089, 0.9666], ["Si", 0.8834, 0.5719, 0.7245], ["O", 0.9827, 0.98, 0.9665], ["O", 0.9698, 0.5044, 0.6019], ["Sr", 0.8078, 0.8076, 0.6351], ["O", 0.8914, 0.9042, 0.7899], ["O", 0.1814, 0.8525, 0.9672], ["O", 0.8507, 0.485, 0.7545], ["O", 0.067, 0.2253, 0.894], ["Sr", 0.4736, 0.7201, 0.6851], ["O", 0.0192, 0.6548, 0.8172], ["O", 0.4232, 0.2622, 0.8449], ["Sr", 0.6079, 0.5895, 0.9021], ["Sr", 0.6733, 0.1594, 0.636], ["Sr", 0.3126, 0.6578, 0.8754], ["Si", 0.3364, 0.4366, 0.6234], ["Sr", 0.1092, 0.1552, 0.6749], ["O", 0.5657, 0.8805, 0.6452], ["Sr", 0.6031, 0.9401, 0.9313], ["O", 0.6565, 0.178, 0.9212], ["O", 0.6569, 0.337, 0.9642], ["O", 0.8069, 0.627, 0.6008], ["Sr", 0.0135, 0.6849, 0.9285], ["Sr", 0.8785, 0.4604, 0.8584], ["O", 0.3635, 0.5426, 0.6484], ["Si", 0.6554, 0.3254, 0.9296], ["O", 0.5068, 0.9784, 0.6005], ["O", 0.7425, 0.1945, 0.8623], ["O", 0.7139, 0.7211, 0.6846], ["O", 0.1922, 0.3712, 0.6032], ["Si", 0.9623, 0.9834, 0.8189], ["O", 0.5833, 0.8213, 0.8864], ["O", 0.788, 0.4446, 0.6449], ["Si", 0.1204, 0.5873, 0.8088], ["O", 0.5153, 0.3244, 0.9162], ["O", 0.3232, 0.1388, 0.9665], ["Sr", 0.511, 0.1348, 0.8771]]}, "definitions": "The barrier for holes is the channel's valence edge less the insulator's, and that for electrons is the insulator's conduction edge less the channel's. By our own rule, the glass's valence edge passes over one filled level for every 20 anions, which in oxides usually puts it 0.2 to 0.7 eV under the highest, and with nitrogen can put it further. Its conduction edge passes over up to as many empty levels that are spread over fewer than ten atoms.", "run_times": ["r²SCAN and HSE06 on the channel's crystal (8 atoms): 8 s on 16 vCPUs (Intel Xeon).", "melt, quench and vibrations of the glass with PET-MAD, 6 runs (108 atoms): 1,565 to 3,192 s each on 4 vCPUs (AMD EPYC).", "r²SCAN relaxation of the glass in the DFT code, 6 runs (108 atoms): 127 to 496 s each on 16 vCPUs (AMD EPYC, Intel Xeon).", "levels of the glass in the DFT code, once with HSE06 and twice with dielectric-dependent PBE0, 6 runs (108 atoms): 203 to 370 s each on 16 vCPUs (AMD EPYC, Intel Xeon).", "melt and quench of the insulator on the channel with PET-MAD, 10 runs (281 atoms): 1,185 to 1,636 s each on 16 vCPUs (AMD EPYC).", "r²SCAN relaxation of the stack in the DFT code, 10 runs (377 atoms): 220 to 976 s each on 16 vCPUs (Intel Xeon)."]}